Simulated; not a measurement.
{"formula": "Sr3ZnPtO6", "space_group": "R-3c", "property": "point defect", "of": {"defect": "Zn on Sr's site"}, "method": {"name": "r²SCAN supercell at one k-point, searched from several starting structures in PBEsol, relaxed in VASP, given its energies by single points in our DFT code, corrected for its size, and set against HSE06's band edges", "program": "VASP 6.6.1 for the supercells' structures, with our DFT code for their energies, our DFT code for the band edges and the permittivity, and pydefect 0.10.1 for the correction", "known_error": "This sort of defect wasn't checked systematically, but donors' levels deeper than 0.1 eV were 0.4 eV from measured ones on average, and anion vacancies' 0.6 eV, and localised holes were up to 0.8 eV too deep; formation energies were 0.5 eV off for Schottky and Frenkel pairs, nearly all in halides, and a like calculation of neutral oxygen vacancies was 0.8 eV off. All those tests but the oxygen vacancies' had VASP's energies for the supercells, and not our DFT code's. The cells weren't relaxed again in our DFT code, which would usually change the energies only slightly."}, "notes": ["Charges from +2 to −2 were calculated, in a supercell of 66 atoms whose images lie 9.6 Å apart. There, at one mean-value k-point, away from Γ, VASP relaxed 20 defect structures with PBEsol, and then, with r²SCAN, the best at each charge that the defect held. A relaxation stops, often at its first step in the second functional, once it is predicted to gain under 4 meV more in the first or 8 meV in the second, and that gain is counted. One that runs out of steps may have up to 50 meV left. The size correction (after Kumagai and Oba) uses a static permittivity of 12.9 to 13.5 by axis.", "O₂ is taken as no richer than at 1000 K and 1 bar, and all else is at 0 K.", "An electron that might trap itself beside it wasn't sought. Only the nearest neighbours are listed, so longer bonds may be left out. In such a compound of Pt, HSE06's gap may be too wide as well as too narrow, and the levels' depths err with it. The edges' error also passes into the formation energies of charged states, and of those with a shallow or localised carrier.", "The remaining notes are on the crystal's structure and ground state.", "In our tests on compounds of Rh, Ir, Pd, Pt or Au with oxygen or a halogen, the gap in r²SCAN was typically 30 to 50% narrower than HSE06's, which may itself be too wide."], "caution": "Some of these results are doubtful; see the notes after them.", "structure": {"cell": {"a": 9.602, "c": 11.245}, "sites": [["Sr", "18e", 0.3644, 0, 0.25], ["Zn", "6a", 0, 0, 0.25], ["Pt", "6b", 0, 0, 0], ["O", "36f", 0.0202, 0.1727, 0.3861]], "relaxed_in": "r²SCAN", "starting_structure": "a measured one from the Crystallography Open Database"}, "values": {"host_band_gap_eV": 4.39, "stable_charges": [1, 0], "further_charges_may_be_stable": true, "transition_levels": [{"charges": "+1/0", "above_valence_band_eV": 0.61, "below_conduction_band_eV": 3.78, "kind": "hole localised at the defect"}], "formation_energy_with_fermi_level_at_valence_band_top_eV": {"+1": 0.99, "0": 1.6}, "formation_energy_with_fermi_level_in_mid_gap_eV": 1.6, "growth_for_these_energies": {"favours_the_defect": "most", "chemical_potentials_from_elements_at_0_K_eV": {"Zn": -2.17, "Sr": -5.23}, "in_equilibrium_with": ["O₂ gas at 1000 K and 1 bar", "solid ZnO from the Materials Project", "solid SrPt₂O₄ (structure by analogy)"]}, "opposite_growth": {"chemical_potentials_from_elements_at_0_K_eV": {"Zn": -1.59, "Sr": -4.25}, "in_equilibrium_with": ["solid Sr₄PtO₆ from the Materials Project"], "adds_to_formation_energy_eV": 0.39}, "unpaired_electrons": {"+1": 1, "0": 0}}, "ground_state": {"method": "r²SCAN", "program": "our DFT code", "energy_above_hull_meV_per_atom": 0, "magnetic_order": "none"}, "notes_on_the_results": {"notes": ["Aligned by the mean electrostatic potential, HSE06's valence-band top lies 0.88 eV below r²SCAN's, and its conduction-band bottom 0.47 eV above r²SCAN's, whose gap is 3.04 eV with the supercell's settings. These values leave out spin–orbit coupling, which narrows the ground state's gap by 0.07 eV. Unless it is said below, a deep level stays put while those edges move, so its depth changes by that edge's shift.", "The formation energies and levels are from single points in our DFT code with r²SCAN, at the same k-point, on the structures that VASP relaxed: the perfect cell's and the defect's at charges of +2, 0, −1 and −2, and also as the trapped hole distorts it. The elements' energies are our DFT code's too, as the chemical potentials are. The structures, the spins, the orbitals that decide which states count and the relaxation that follows a capture are VASP's. So are r²SCAN's own gap and band edges above, and the energy by which the perfect crystal traps a carrier, which therefore compares only roughly with the energies here.", "At the level (+1/0) the hole is localised on and around one Pt (one with 6 O neighbours). Its energy is taken from the orbital that it empties, in the distorted cell with that orbital filled, since r²SCAN would spread it out, and moves with the valence-band top from r²SCAN to HSE06.", "At a charge of 0, it has 4 O at 1.92 to 2.50 Å, where Sr had 8 O at 2.47 to 2.71 Å (of which 4 O are now 2.91 to 3.36 Å away), and lies 0.7 Å off the site. At a charge of −1, with one unpaired electron and 56% of the atoms' spin on one Pt, it has 4 O at 1.95 to 2.48 Å, where Sr had 8 O at 2.47 to 2.71 Å (of which 4 O are now 2.98 to 3.34 Å away), and lies 0.7 Å off the site. At a charge of −2, it has 4 O at 2.16 to 2.83 Å, where Sr had 8 O at 2.47 to 2.71 Å (of which 4 O are now 2.98 to 3.19 Å away), and lies 0.3 Å off the site. At a charge of +1 the defect has the localised hole. 48% of its orbital is on one Pt, with 35% in all on two O nearby. The Pt's 6 bonds to O, of 2.01 to 2.05 Å, shorten by between 0.00 and 0.09 Å. Farther out, one Zn at 3.11 Å moves most, by 0.65 Å.", "The following capture's numbers are only for information, and aren't settled, since the energy of one of its two charges isn't. At a charge of −1 the defect can capture a hole from the valence-band top, which frees 3.15 eV. The atoms then move, by 3.0 amu^½ Å in mass-weighted distance, and give 1.24 eV to phonons, so the emission peaks at 1.91 eV. Of that relaxation, 0.19 eV is the correction for the cell's size, mostly for the ions' polarisation beyond it. The motion and its forces are only those within the cell. By the forces that set off that motion, the phonons' mean energy is 50 meV, and so the Huang–Rhys factor is 25. That makes the band 0.59 eV wide at half its height in the cold, and 0.68 eV at 300 K. The two states' parabolas cross 0.73 eV up, which is the classical barrier to capture without light. Any error in HSE06's gap passes into these energies.", "At a charge of −1, but for the move of the conduction-band bottom to HSE06's, electrons are bound hardly more deeply than in the perfect crystal, if at all, and may lie on the host. So that charge isn't counted. By this method a hole also traps itself in the perfect crystal, by 0.35 eV, so no more than the rest of its depth binds it to the defect. Whether a charge more negative than 0 is stable isn't known, since that turns on an energy that this method can't give.", "These numbers aren't settled, and are only for information. With the Fermi level at the valence-band top, the formation energy came out at 4.75 eV at a charge of −1 and 8.31 eV at −2. Counted from the valence-band top, the runs put the level (0/−1) at 3.15 eV and the level (−1/−2) at 3.56 eV.", "With the Fermi level at the valence-band top, the formation energy is 2.73 eV at a charge of +2. By these runs that charge is never stable, and in a larger cell the defect may not keep it."]}, "run_times": {"this_property": ["Our DFT code, r²SCAN single point (22 atoms, 32 k-points): 11 s on 4 vCPUs (Intel Xeon).", "Our DFT code, HSE06 single point with band energies (22 atoms, 3×3×3 k-mesh, bands at 2 k-points): 35 s on 16 vCPUs (AMD EPYC).", "Our DFT code, r²SCAN single point with band energies (22 atoms, 80 k-points, bands at 4 k-points): 19 s on 4 vCPUs (Intel Xeon).", "Our DFT code, r²SCAN DFPT Γ-point phonons, permittivity and Born charges with their ground state (22 atoms, 32 k-points, further k-points of its own for the field's response): 57 s on 16 vCPUs (Intel Xeon).", "pydefect, finite-size charge corrections, 33 runs: 2 to 6 s each on 4 vCPUs (AMD EPYC), summing to 93 s.", "Our DFT code, r²SCAN single point, 6 runs (66 atoms, 1 k-point): from 41 s to 1.7 min (spin-polarised, charged cell) on 4 vCPUs (Intel Xeon), summing to 7.0 min.", "Our DFT code, r²SCAN single point with band energies (22 atoms, 80 k-points, bands at 13 k-points): 29 s on 4 vCPUs (Intel Xeon).", "Its runs, timed or not, include those on the perfect crystal, and any on an element, but not those behind its hull of competing phases."]}}